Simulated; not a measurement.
{"formula": "Rb2ScPuSe4", "space_group": "P2/m", "property": "magnetic ground state among collinear orders", "method": {"name": "r²SCAN+rVV10", "program": "dft", "known_error": "On compounds of Ce, Yb and the actinides in our tests, it told rightly whether a magnet has a net moment or is an antiferromagnet in 29 of 41, and gave moments to 30 of 43 that have no magnetic order."}, "notes": ["The moments are spins alone, and a site's is that within a sphere whose radius is about 0.4 of its atom's shortest bond.", "A label such as Se2 counts that element's sites, in the structure's order.", "The values with spin–orbit coupling rest on a further run, with no atom moved and the spins started along c. All the others leave it out. A small change in an actinide's spin doesn't show that the coupling matters little.", "A partly filled 5f shell has several states in r²SCAN, and a calculation can end in one that is up to 0.1 eV per atom above the lowest, with another gap and another ranking of the magnetic orders.", "The moments on plutonium are the spins alone, without the orbital moment, which opposes the spin and is usually as large or larger. The real moments on plutonium, and their order, may be quite different, or they may vanish. With five 5f electrons plutonium's real moment is about 1 μB at most, and with six it is zero, so a larger spin here doesn't mean a larger real moment.", "r²SCAN puts the filled 5f levels of plutonium too high and the empty ones too low, so the real gap may be much wider than r²SCAN's."], "caution": "Some of these results are doubtful; see the notes after them.", "values": {"magnetic_order": "ferromagnetic", "net_moment_μB_per_formula_unit": 5.0, "magnetisation_T": 0.25, "site_moments_μB": {"Pu": 4.8, "Se2": -0.04}, "with_spin_orbit": {"sizes_of_spin_moments_μB": {"Pu": 4.61}, "net_spin_moment_μB_per_formula_unit": 4.85}, "without_it_on_the_same_k_points": {"sizes_of_spin_moments_μB": {"Pu": 4.8}, "net_spin_moment_μB_per_formula_unit": 5.0}}, "structure": {"cell": {"a": 7.197, "b": 4.175, "c": 8.204, "beta": 106.93}, "sites": [["Rb", "1a", 0, 0, 0], ["Rb", "1e", 0.5, 0.5, 0], ["Sc", "1f", 0, 0.5, 0.5], ["Pu", "1g", 0.5, 0, 0.5], ["Se", "2m", 0.216, 0, 0.6902], ["Se", "2n", 0.2516, 0.5, 0.3039]], "relaxed_in": "r²SCAN+rVV10", "starting_structure": "a calculated one from the Alexandria database"}, "ground_state": {"method": "r²SCAN+rVV10", "program": "dft", "energy_above_hull_meV_per_atom": 17}, "notes_on_the_results": {"notes": ["By their coarse meshes of k-points, the list's energies can be several meV off.", "This is the lowest state found from nine collinear starts. The list's distances and energies, per Pu, are from rougher runs with fewer k-points, on the structure relaxed from parallel spins. With the full k-points, and relaxed only where that promised a gain, the best other state lies 1.6 meV per Pu higher. The gap depends on the magnetic order: on the k-points of the final runs in r²SCAN+rVV10, an order with opposed spins at +1.6 meV per Pu has a gap about 0.4 eV wider than the given order's. The list leaves out further states, from +0.1 up."]}}